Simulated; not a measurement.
{"formula": "YTaN2", "space_group": "P6_3/mmc", "property": "optical response and colour of a metal", "method": {"name": "r²SCAN", "program": "dft", "known_error": "In our tests on 21 metals, its reflectance near 633 nm missed the measured one by 4 percentage points in the median, but by 19 to 28 in copper, TiN and AuAl₂, and in an earlier test by 38 in VN."}, "notes": ["The spectrum is that of independent particles, without local fields or spin–orbit coupling. The free electrons' damping isn't calculated, but taken as 0.1 eV. The transitions between bands are smeared by 0.1 eV, and their lifetimes, which would smooth peaks and dips, are left out.", "A reflectance is a flat surface's at normal incidence, and the colour is that of its mirror reflection in daylight. They and ε are means over polarisations. The film is free-standing and has that mean ε, and the sunlight is AM1.5G. The sphere is far smaller than the wavelength, and a value for a range is a mean over photon energy. The dip is the lowest clear local minimum from 390 to 750 nm, and its place is only rough."], "caution": "Some of these results are doubtful; see the notes after them.", "values": {"unscreened_plasma_energy_of_free_electrons_eV": null, "polarisation_of_plasmon_and_onset": "none, as they are those of the mean ε", "lowest_plasmon_eV": null, "interband_onset_eV": 0.8, "reflectance_percent": {"450 nm": 52, "550 nm": 47, "633 nm": 48, "650 nm": 48}, "permittivity_at_633_nm": {"ε1": 14, "ε2": 19}, "dip_in_reflectance": {"wavelength_nm": 570, "reflectance_percent": 47}, "interband_ε2": {"0.5 eV": 0.0, "0.75 eV": 0.66, "1 eV": 2.1, "1.25 eV": 8.3, "1.5 eV": 17, "2 eV": 19, "3 eV": 16, "5 eV": 6.9}, "colour_CIELAB": {"L*": 74, "a*": 2, "b*": -5, "C*": 6}, "sunlight_absorbed_by_an_opaque_piece_percent": 53, "daylight_through_a_10_nm_film_percent": 23, "width_of_hyperbolic_range_eV": 0.0, "absorption_of_a_small_sphere_in_water_um2_per_um3": {"400 to 700 nm": 11, "700 to 1350 nm": 1.8}, "mean_interband_ε2_from_800_to_2500_nm": 5.3}, "structure": {"cell": {"a": 3.171, "c": 11.07}, "sites": [["Y", "2a", 0, 0, 0], ["Ta", "2c", "1/3", "2/3", 0.25], ["N", "4f", "1/3", "2/3", 0.6331]], "relaxed_in": "r²SCAN", "starting_structure": "a guess, made by putting other elements into another crystal's structure, and relaxing or resizing it with learned potentials"}, "ground_state": {"method": "r²SCAN", "program": "dft", "energy_above_hull_meV_per_atom": 24, "magnetic_order": "none"}, "notes_on_the_results": {"notes": ["In this method it is a semimetal, whose few free carriers depend on how the Fermi level is smeared. Their plasma energy comes out about 0.9 eV (1.0 across c and 0.8 along c), which is too rough to count as a value, and the plasmon gets none either.", "Up to 8 eV, the mean ε₂ of the transitions between bands has local peaks of 21 at 1.7 eV and 21 at 2.8 eV. It first reaches 1 at 0.80 eV.", "At 633 nm, depending on the polarisation, it reflects 46% across c and 50% along c, a contrast of 4 points.", "Between 0.5 and 5 eV, a small sphere of it in water absorbs with its most prominent peak at 3.31 eV, where its cross-section for each volume is 42 μm² per μm³ and ε is −0.67 + 5.3i for the polarisation that absorbs most. The sphere's plasmon needs ε₁ near −3.5 and a small ε₂.", "From 2.69 eV to 2.90 eV, ε₁ is negative for one polarisation and positive for another. But to count as hyperbolic it has to be larger in size than ε₂ in both, and no such range is 0.05 eV wide. Within that stretch it comes nearest at 2.82 eV, where ε is 6.8 + 25i across c and −4.4 + 16i along c.", "The remaining notes are on the crystal's structure and ground state.", "The ground state's bands, in r²SCAN, touch or overlap only slightly, and that functional can close a real gap."]}, "run_times": {"this_property": ["r²SCAN single point with independent-particle optics (8 atoms, 784 k-points, 52 empty bands): 28 min on 4 vCPUs (AMD EPYC)."]}}